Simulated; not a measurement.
{"material": "amorphous SiO₂/largely crystalline HfO₂ with an oxide layer of 50% Sc and 50% Zr", "family": "dipole layers between amorphous silica and largely crystalline hafnia", "design": {"dopant": "Sc", "codopant": "Zr", "share": 50}, "added_cations_1e14_per_cm2": {"Sc": 3.63, "Zr": 3.63}, "method": "Learned potentials made this structure. NEP89 quenched the two films, and PET-MAD relaxed them, and then, with every mass set to 25 u, melted the middle of the stack at 5000 K, held it at 3200 K for 4.5 ps, cooled it to 1400 K in 9 ps and then to 100 K, and relaxed it. r²SCAN at 500 eV (PAW, Γ point, dipole correction) then relaxed it for up to 12 steps, towards 0.12 eV/Å. Atoms tagged 0 stayed where the potentials put them, and those tagged 2 moved as one body. The undoped stacks' and crystalline oxides' values were calculated beforehand in the DFT code, with the same PAW files. A threshold shift is the vacuum step of a blank, which is the same stack with a layer of HfO₂, less this stack's.", "check_against_measurements": "This method missed its check: for six elements, differences between mean shifts were 0.32 V off, where 0.25 was allowed and predicting no change gives 0.44. That supports a large change's direction, and not its size. The other quantities are unchecked. Measured with Sc alone, in other stacks: −0.05 V for a whole film of its oxide, with fixed charge taken out (Adachi et al., ECS Transactions 11(4), 157, 2007). No measured shift was compared for Zr.", "limits": "There is no silicon channel, gate metal or fixed charge, and the layer was put at the interface by hand. The potentials have no explicit long-range electrostatics. PET-MAD's energies favour large dipoles more than r²SCAN's do, so it probably exaggerates differences between layers. The slab's free faces can set its gap. The melt's height is fixed by an assumed volume for each oxide, which the added thickness mostly repeats.", "note": "This is one small glass. Its step scatters from glass to glass by 0.6 to 1.2 V, depending on the layer, so only the mean of many is a prediction. A state's shares are as the DFT code divides it among the atoms, and another division would give other shares.", "zero_of_the_shifts": "The blank only adds HfO₂ to HfO₂, which should shift nothing, yet its vacuum step lies 0.26 ± 0.05 V from that of the stack with no layer, for an unknown cause. So the zero of these shifts is unsure by about that much, and those from the blank were mostly more negative than the measured ones. This layer's mean shift is negative from the blank and positive from the stack with no layer, so the calculation doesn't show which way it moves a threshold.", "threshold_shift_of_all_cells_V": {"mean": -0.01, "standard_error": 0.059, "cells": 127, "mean_from_the_stack_with_no_layer": 0.251}, "r2SCAN": {"vacuum_step_hafnia_less_silica_eV": -1.209, "slab_gap_eV": 4.387, "highest_filled_state_shares": {"Si": 0.01, "O": 0.95, "Hf": 0.03, "Zr": 0.0, "Sc": 0.0}, "lowest_empty_state_shares": {"Si": 0.01, "O": 0.31, "Hf": 0.16, "Zr": 0.35, "Sc": 0.17}, "threshold_shift_V": 0.358, "largest_force_left_eV_per_angstrom": 0.526, "dopants": {"Sc": {"effective_coordination_number": 4.62, "oxygen_bond_angstrom": 2.067, "share_of_its_oxygens_on_Si": 0.35, "share_of_its_oxygens_on_Hf": 0.75}, "Zr": {"effective_coordination_number": 4.67, "oxygen_bond_angstrom": 2.038, "share_of_its_oxygens_on_Si": 0.44, "share_of_its_oxygens_on_Hf": 0.5}}, "Si_O_Si_bridges": 39, "oxygens_on_one_Si": 18, "O_O_bonds": 0}, "structure_from_the_learned_potentials": {"cell_angstrom": [10.5, 10.5, 29.0], "elements": "Si O Si O O O O O O Si O O O O Si Si O Si O Si O O O O Si O Si Si O O Si O O Si Si Si O O O Si O Si O O O Si Si Si Si O O O O O O O O O O O Si Si O O Si O O Si O O O O O O O Hf Hf O O Hf O O O Hf O O Hf O Hf O O Hf O Hf O O Hf Hf O O Hf O O Hf O O O O Hf Hf Hf O O O O O Hf O Hf O O O O O O O O Hf Hf O O O Hf Hf Hf O O O O O O Hf Hf O O O O Zr O O Sc O Zr O O Zr O O O O O Zr Sc Sc O Sc", "tags": "0001010000110101000111100111100111110110010100100001100100011101111000111121211111212121212121111122121121212222111221222221121112212212122212221111111111111111111111", "positions_angstrom": [[9.522, 5.212, 6.429], [1.116, 10.161, 7.64], [8.882, 2.516, 6.422], [1.62, 9.849, 11.882], [2.77, 6.05, 5.596], [7.953, 3.218, 13.371], [8.828, 3.955, 5.645], [6.67, 3.954, 8.995], [2.35, 8.626, 5.714], [1.227, 9.735, 6.05], [7.544, 8.084, 15.36], [8.533, 5.835, 12.819], [7.623, 1.512, 6.155], [4.607, 8.158, 10.179], [9.323, 7.994, 6.369], [3.405, 4.418, 9.178], [2.025, 3.406, 5.334], [4.542, 7.228, 8.88], [2.175, 1.933, 7.385], [2.837, 0.336, 11.263], [8.831, 1.381, 10.476], [0.556, 1.801, 9.326], [2.691, 1.873, 11.705], [5.944, 7.46, 8.061], [6.15, 8.318, 6.681], [4.292, 10.401, 11.844], [8.889, 7.174, 11.929], [10.082, 7.979, 9.473], [2.708, 0.305, 9.63], [8.635, 5.38, 7.797], [1.447, 2.0, 5.928], [7.101, 9.964, 10.515], [6.118, 2.262, 10.933], [8.118, 9.602, 15.135], [8.682, 4.54, 13.881], [1.926, 3.303, 11.636], [1.71, 0.561, 5.207], [4.24, 3.069, 9.344], [3.12, 9.842, 14.304], [3.375, 7.465, 6.165], [9.518, 6.581, 5.586], [9.973, 2.519, 10.328], [7.717, 8.217, 6.261], [4.306, 5.732, 9.467], [3.365, 7.484, 7.79], [2.111, 4.739, 6.31], [1.261, 8.21, 11.757], [8.258, 4.146, 8.772], [6.875, 0.624, 7.321], [3.033, 4.495, 7.606], [9.944, 7.774, 7.875], [9.623, 9.896, 14.53], [0.346, 2.911, 11.636], [5.924, 9.937, 6.773], [8.842, 2.826, 8.02], [9.67, 9.48, 9.912], [4.935, 7.755, 5.71], [0.576, 4.932, 6.809], [10.242, 9.147, 5.68], [1.065, 7.79, 10.174], [8.414, 10.486, 9.771], [5.782, 2.656, 9.44], [5.98, 1.523, 8.314], [9.079, 6.973, 10.323], [1.461, 6.795, 16.688], [9.196, 3.965, 10.089], [7.448, 7.883, 12.272], [1.67, 0.915, 8.537], [10.326, 1.927, 6.05], [8.086, 10.448, 8.166], [2.241, 4.228, 10.315], [2.36, 7.485, 12.672], [0.969, 10.393, 16.597], [6.649, 0.725, 18.395], [1.428, 4.689, 23.789], [1.483, 0.004, 18.554], [8.433, 6.134, 22.259], [5.22, 8.322, 13.426], [4.899, 1.127, 16.367], [10.083, 7.407, 19.513], [4.918, 9.267, 16.256], [10.182, 1.334, 18.177], [6.676, 2.299, 21.783], [10.159, 2.67, 19.718], [1.421, 2.246, 23.726], [7.016, 6.204, 17.82], [3.176, 3.542, 23.365], [1.44, 6.666, 20.111], [6.678, 3.549, 23.369], [1.374, 1.169, 20.189], [4.931, 9.94, 23.785], [3.146, 2.602, 19.707], [10.175, 7.541, 21.768], [3.244, 7.37, 19.518], [8.466, 1.205, 20.19], [1.641, 8.027, 15.536], [1.18, 9.904, 14.735], [5.006, 0.05, 14.629], [6.681, 10.268, 21.972], [8.434, 9.946, 23.783], [4.797, 10.406, 18.142], [3.181, 5.013, 21.973], [8.172, 8.516, 19.235], [6.76, 7.133, 19.628], [10.177, 10.268, 21.962], [8.384, 3.567, 19.049], [3.176, 2.292, 21.777], [7.771, 5.203, 15.135], [4.931, 0.883, 22.263], [10.181, 8.795, 23.351], [1.428, 0.88, 22.25], [10.17, 2.295, 21.772], [6.392, 3.392, 17.158], [2.786, 6.869, 17.657], [8.532, 6.188, 20.157], [8.429, 2.253, 23.735], [4.931, 6.131, 22.262], [3.126, 1.267, 18.203], [3.182, 8.794, 23.355], [6.691, 7.547, 21.777], [3.184, 7.54, 21.773], [3.183, 10.264, 21.965], [4.925, 4.692, 23.793], [1.544, 5.499, 15.76], [3.06, 9.314, 18.997], [1.43, 7.498, 23.721], [4.883, 1.004, 20.13], [6.536, 6.624, 13.82], [7.958, 4.475, 17.193], [8.44, 7.503, 23.734], [6.68, 5.019, 21.98], [5.492, 8.427, 18.604], [8.429, 0.887, 22.257], [1.43, 6.126, 22.255], [6.539, 2.344, 19.6], [4.924, 2.249, 23.739], [0.839, 1.625, 14.763], [4.936, 7.499, 23.732], [8.43, 4.697, 23.79], [10.18, 5.013, 21.969], [4.891, 6.361, 20.143], [6.686, 8.796, 23.361], [10.176, 3.543, 23.361], [1.432, 9.94, 23.776], [2.342, 4.032, 13.014], [8.398, 10.392, 16.582], [6.981, 10.398, 14.294], [5.718, 9.032, 11.503], [10.219, 4.382, 14.125], [5.047, 6.558, 15.27], [3.448, 7.709, 14.312], [5.762, 5.115, 12.921], [1.469, 3.77, 14.763], [0.035, 9.319, 19.206], [1.385, 3.611, 19.469], [4.881, 3.007, 15.828], [4.904, 3.492, 19.474], [0.109, 6.89, 17.615], [3.048, 3.337, 16.029], [5.1, 2.105, 14.033], [9.372, 3.234, 16.413], [9.859, 1.374, 16.126], [5.968, 7.625, 16.67], [8.559, 10.342, 18.696], [10.257, 7.931, 12.434], [6.151, 3.177, 12.626]]}, "structure_after_r2SCAN": {"cell_angstrom": [10.5, 10.5, 29.0], "elements": "Si O Si O O O O O O Si O O O O Si Si O Si O Si O O O O Si O Si Si O O Si O O Si Si Si O O O Si O Si O O O Si Si Si Si O O O O O O O O O O O Si Si O O Si O O Si O O O O O O O Hf Hf O O Hf O O O Hf O O Hf O Hf O O Hf O Hf O O Hf Hf O O Hf O O Hf O O O O Hf Hf Hf O O O O O Hf O Hf O O O O O O O O Hf Hf O O O Hf Hf Hf O O O O O O Hf Hf O O O O Zr O O Sc O Zr O O Zr O O O O O Zr Sc Sc O Sc", "tags": "0001010000110101000111100111100111110110010100100001100100011101111000111121211111212121212121111122121121212222111221222221121112212212122212221111111111111111111111", "positions_angstrom": [[9.522, 5.212, 6.429], [1.116, 10.161, 7.64], [8.882, 2.516, 6.422], [1.425, 9.837, 11.839], [2.77, 6.05, 5.596], [8.156, 3.252, 13.844], [8.828, 3.955, 5.645], [6.67, 3.954, 8.995], [2.35, 8.626, 5.714], [1.227, 9.735, 6.05], [7.303, 8.462, 15.104], [8.254, 5.652, 12.529], [7.623, 1.512, 6.155], [4.617, 8.216, 10.143], [9.323, 7.994, 6.369], [3.401, 4.416, 9.17], [2.025, 3.406, 5.334], [4.542, 7.228, 8.88], [2.175, 1.933, 7.385], [2.697, 0.312, 11.283], [8.819, 1.375, 10.479], [0.551, 1.8, 9.322], [2.545, 1.848, 11.718], [5.944, 7.46, 8.061], [6.15, 8.318, 6.681], [4.141, 10.429, 11.936], [8.692, 7.104, 11.844], [9.987, 7.964, 9.468], [2.676, 0.289, 9.649], [8.635, 5.38, 7.797], [1.447, 2.0, 5.928], [7.069, 9.955, 10.508], [6.191, 2.279, 10.922], [7.79, 9.971, 14.634], [8.707, 4.794, 13.917], [1.866, 3.314, 11.583], [1.71, 0.561, 5.207], [4.249, 3.075, 9.375], [2.797, 10.086, 14.18], [3.375, 7.465, 6.165], [9.518, 6.581, 5.586], [9.956, 2.511, 10.307], [7.717, 8.217, 6.261], [4.296, 5.734, 9.484], [3.365, 7.484, 7.79], [2.111, 4.739, 6.31], [1.068, 8.169, 11.752], [8.258, 4.146, 8.772], [6.875, 0.624, 7.321], [3.033, 4.495, 7.606], [9.944, 7.774, 7.875], [9.281, 10.2, 13.986], [0.284, 2.939, 11.628], [5.924, 9.937, 6.773], [8.842, 2.826, 8.02], [9.643, 9.477, 9.916], [4.935, 7.755, 5.71], [0.576, 4.932, 6.809], [10.242, 9.147, 5.68], [0.946, 7.717, 10.18], [8.383, 10.474, 9.778], [5.79, 2.659, 9.437], [5.98, 1.523, 8.314], [8.888, 6.994, 10.233], [1.116, 7.194, 16.377], [9.178, 3.958, 10.089], [7.286, 7.832, 12.267], [1.67, 0.915, 8.537], [10.326, 1.927, 6.05], [8.086, 10.448, 8.166], [2.182, 4.186, 10.231], [2.167, 7.484, 12.665], [0.429, 10.831, 16.215], [6.346, 1.162, 18.042], [1.106, 5.169, 23.416], [1.115, 0.471, 18.116], [8.111, 6.614, 21.886], [4.874, 8.007, 13.147], [4.676, 1.621, 16.011], [9.798, 7.83, 19.137], [4.668, 9.672, 15.968], [9.785, 1.753, 17.79], [6.354, 2.779, 21.41], [9.881, 3.07, 19.338], [1.1, 2.726, 23.353], [6.703, 6.618, 17.579], [2.855, 4.022, 22.992], [1.137, 7.142, 19.756], [6.356, 4.028, 22.996], [1.023, 1.603, 19.794], [4.609, 10.42, 23.412], [2.852, 3.034, 19.296], [9.853, 8.021, 21.395], [2.955, 7.911, 19.18], [8.163, 1.592, 19.811], [1.096, 8.456, 15.288], [0.805, 10.24, 14.424], [4.617, 0.417, 14.348], [6.359, 10.748, 21.599], [8.112, 10.426, 23.41], [4.454, 10.917, 17.785], [2.859, 5.492, 21.6], [7.847, 8.941, 18.674], [6.437, 7.632, 19.321], [9.856, 10.748, 21.589], [8.074, 4.02, 18.879], [2.854, 2.771, 21.404], [7.84, 5.663, 15.043], [4.609, 1.363, 21.89], [9.859, 9.275, 22.978], [1.107, 1.36, 21.878], [9.848, 2.775, 21.399], [6.356, 3.796, 16.812], [2.401, 7.444, 17.351], [8.223, 6.682, 19.803], [8.107, 2.733, 23.362], [4.609, 6.611, 21.889], [2.757, 1.733, 17.761], [2.86, 9.274, 22.982], [6.369, 8.027, 21.404], [2.863, 8.02, 21.4], [2.861, 10.744, 21.592], [4.603, 5.172, 23.42], [1.7, 6.09, 15.335], [2.718, 9.836, 18.624], [1.109, 7.978, 23.348], [4.531, 1.462, 19.743], [6.289, 6.682, 13.839], [7.833, 5.001, 17.078], [8.119, 7.983, 23.361], [6.358, 5.499, 21.607], [5.125, 8.924, 18.362], [8.107, 1.367, 21.884], [1.108, 6.606, 21.882], [6.262, 2.801, 19.213], [4.602, 2.729, 23.366], [0.632, 2.171, 14.562], [4.614, 7.979, 23.359], [8.108, 5.177, 23.417], [9.858, 5.493, 21.596], [4.569, 6.828, 19.79], [6.364, 9.276, 22.988], [9.854, 4.023, 22.988], [1.11, 10.42, 23.403], [2.344, 4.142, 12.874], [7.965, 10.999, 15.942], [6.519, 10.428, 13.651], [5.644, 9.116, 11.559], [10.267, 4.96, 13.961], [4.904, 6.806, 15.324], [3.149, 7.811, 14.322], [5.669, 4.772, 13.587], [1.462, 4.164, 14.62], [-0.254, 9.706, 18.776], [1.091, 4.031, 19.032], [4.93, 3.535, 15.344], [4.613, 3.906, 19.042], [-0.257, 7.027, 17.266], [3.135, 3.915, 15.758], [4.988, 2.3, 13.674], [9.382, 3.853, 16.348], [9.484, 2.013, 15.684], [5.799, 8.133, 16.478], [8.227, 10.808, 18.227], [10.056, 7.838, 12.382], [6.452, 3.099, 12.635]]}, "run_times": ["melt and quench of 2 cells with the learned potential PET-MAD, 64 runs (166 atoms): 2,042 to 5,586 s each on 4 vCPUs (AMD EPYC, Intel Xeon).", "r²SCAN relaxation, 128 runs (166 atoms): 121 to 901 s each on 16 vCPUs (AMD EPYC, Intel Xeon).", "HSE06 single point, 4 runs (166 atoms): 577 to 1,641 s each on 16 vCPUs (AMD EPYC, Intel Xeon)."]}